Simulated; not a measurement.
{"formula": "ZnInAlTe4", "space_group": "I-4", "property": "relaxed structure and formation energy", "method": {"name": "r²SCAN+rVV10", "program": "dft", "known_error": "On compounds with a large volume per atom in our tests, it missed measured formation enthalpies by 0.06 eV per atom and volumes by 1.7% on average. Its competing phases and elements may have used one too. Put on one zero, their energies agreed within 0.13 meV per atom in nine of ten, but about one magnetic run in fifty ended in another state."}, "notes": ["A learned potential took the relaxation's first steps, and DFT finished it. No distortion of lower symmetry was looked for, except any that an order of spins or orbitals brings, so the crystal may be unstable against one.", "The values with spin–orbit coupling rest on a further run, with no atom moved. All the others leave it out.", "The hull is built from a list of measured and predicted phases of these elements, in the same method. Most of those were relaxed by a learned potential and then loosely by DFT, which in a few left the potential's cell as it was.", "The formation energy is relative to hcp Zn, fcc In, fcc Al and trigonal Te.", "Our list of phases has no other structure of this formula, so none was compared.", "The gap in r²SCAN+rVV10 is typically 20 to 30% too narrow, by our tests.", "With spin–orbit coupling a gap in r²SCAN+rVV10 is usually too narrow, so it needn't be nearer the real one than the gap without."], "values": {"formation_energy_eV_per_atom": -0.512, "energy_above_hull_meV_per_atom": 1, "cohesive_energy_eV_per_atom": 3.1, "band_gap_eV": 1.49, "gap_is_direct": false, "least_direct_gap_eV": 1.8, "density_g_per_cm3": 5.35, "volume_Å3_per_atom": 31.81, "magnetic_order": "none", "formation_energy_with_spin_orbit_eV_per_atom": -0.504, "band_gap_with_spin_orbit_eV": 1.24, "least_direct_gap_with_spin_orbit_eV": 1.53, "dimensions_of_bonding": 3, "is_polar": false, "nearest_neighbours_Å": {"Al–Te": 2.64, "Zn–Te": 2.66, "In–Te": 2.8}, "neighbours": {"Zn": "4 Te at 2.66 Å [ZnTe₄ tetrahedron]", "In": "4 Te at 2.80 Å [InTe₄ tetrahedron, angles 107 to 115°]", "Al": "4 Te at 2.64 Å [AlTe₄ tetrahedron]", "Te": "1 Al at 2.64 Å, 1 Zn at 2.66 Å and 1 In at 2.80 Å"}, "lowest_mixture_of_other_formulas": [{"formula": "ZnAl2Te4", "space_group": "I-4", "share_of_atoms": 0.5, "formation_energy_eV_per_atom": -0.552, "structure_is_from": "the Materials Project"}, {"formula": "ZnIn2Te4", "space_group": "I-4", "share_of_atoms": 0.5, "formation_energy_eV_per_atom": -0.473, "structure_is_from": "the Materials Project"}], "energy_above_that_mixture_meV_per_atom": 1}, "structure": {"cell": {"a": 6.027, "c": 12.259}, "sites": [["Zn", "2a", 0, 0, 0], ["In", "2c", 0, 0.5, 0.25], ["Al", "2b", 0, 0, 0.5], ["Te", "8g", 0.2211, 0.2749, 0.627]], "relaxed_in": "r²SCAN+rVV10", "before_relaxation": {"source": "a calculated one from the Open Quantum Materials Database", "space_group": "I-4", "cell": {"a": 6.109, "c": 12.46}, "sites": [["Zn", "2a", 0, 0, 0], ["In", "2c", 0, 0.5, 0.25], ["Al", "2b", 0, 0, 0.5], ["Te", "8g", 0.22, 0.2742, 0.6265]]}}, "notes_on_the_results": {"notes": ["Through its 4 Te, Zn shares corners with 4 In and 4 Al. Through its 4 Te, In shares corners with 4 Zn and 4 Al. Through its 4 Te, Al shares corners with 4 Zn and 4 In.", "The relaxed crystal is itself among the listed phases, one from OQMD.", "No moments survive from a start with parallel spins.", "The band gap is indirect, from Γ to the zone-boundary point k = (0, 0, 1). The least direct gap lies at Γ. Here k is in the reciprocal axes of the conventional cell."]}, "run_times": {"relaxation_and_ground_state": ["The learned potential PET-MAD, first guess at the structure, which DFT may not use (7 atoms): 12 s on 4 vCPUs (AMD EPYC).", "r²SCAN+rVV10 single point, 3 runs (7 atoms): from 7 s (32 k-points) to 15 s (4×4×4 k-mesh, spin-polarised) on 4 vCPUs (AMD EPYC), summing to 33 s.", "r²SCAN+rVV10 relaxation (7 atoms, 4×4×4 k-mesh, 5 steps): 15 s on 4 vCPUs (AMD EPYC).", "r²SCAN+rVV10 single point with band energies, 3 runs (7 atoms, 4×4×4 k-mesh): from 8 s (bands at 6 k-points) to 17 s (bands at 62 k-points) on 4 vCPUs (AMD EPYC), summing to 38 s.", "r²SCAN+rVV10+SOC single point with band energies, 2 runs (7 atoms, 32 k-points): 9 s (bands at 8 k-points) and 9 s (with a search for the band edges over many further k-points) on 16 vCPUs (AMD EPYC).", "Together these used 11 vCPU-minutes."]}}